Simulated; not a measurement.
{"series": "Responses to fields and strains: HfO2 with 2n Y on cation sites, n Ce on cation sites and n anion vacancies, in a cell of 32 formula units, stress-free", "what_changes": "the number n", "about": "These values are gathered from the members' own records, and the series may have further members that aren't given here. A pair of members is compared in the methods that have both. The methods disagree on it if two put it in opposite orders, each by more than any stated margin, and it's otherwise too close to tell if one is within that margin. Signs are counted likewise. A percentage is null where the mean size is within the margin. Agreement between methods doesn't show that they're right.", "quantities": [{"quantity": "the polar phase's mean static permittivity", "methods_and_checks": ["DFT, for one domain at 0 K, from structures that the learned potential PET-MAD proposed. Each functional has its own relaxations. Against measurements, the static permittivity of stress-free cells in r²SCAN+rVV10 had errors of −31 to +145% (8 values) in HfO2 and its alloys and −11 to +27% (6 values) in ZrO2 and its alloys."], "members": [{"member": "n = 0 (Hf32O64)", "r²SCAN+rVV10": 20.9, "r²SCAN": 21.6, "PBEsol": 22.3, "LDA": 21.1, "HSE06": 20.8}, {"member": "n = 1 (Hf29Y2CeO63)", "r²SCAN+rVV10": 21.7, "r²SCAN": 22.4, "PBEsol": 23.1, "LDA": 21.9, "HSE06": 21.6}, {"member": "n = 2 (Hf26Y4Ce2O62)", "note": "In every method the polar cell lies 40 to 42% of the way from the pure phase to the tetragonal phase, so its piezoelectric constants can be far from an undistorted one's.", "r²SCAN+rVV10": 25.6, "r²SCAN": 26.9, "PBEsol": 27.4, "LDA": 26.1, "HSE06": 26.3}], "agreement": {"margin": 0.3, "all methods": {"on_each_member's_sign": {"agree": 3, "disagree": 0}, "on_each_pair's_order": {"agree": 3, "disagree": 0}}, "r²SCAN against r²SCAN+rVV10": {"on_each_member's_sign": {"agree": 3, "disagree": 0}, "on_each_pair's_order": {"agree": 3, "disagree": 0}, "mean_difference": 0.9, "mean_absolute_difference_as_percent_of_the_mean_size": 4.0, "mean_absolute_difference_in_changes_between_members_as_percent_of_their_mean_size": 12.8}, "PBEsol against r²SCAN+rVV10": {"on_each_member's_sign": {"agree": 3, "disagree": 0}, "on_each_pair's_order": {"agree": 3, "disagree": 0}, "mean_difference": 1.53, "mean_absolute_difference_as_percent_of_the_mean_size": 6.7, "mean_absolute_difference_in_changes_between_members_as_percent_of_their_mean_size": 8.5}, "LDA against r²SCAN+rVV10": {"on_each_member's_sign": {"agree": 3, "disagree": 0}, "on_each_pair's_order": {"agree": 3, "disagree": 0}, "mean_difference": 0.3, "mean_absolute_difference_as_percent_of_the_mean_size": 1.3, "mean_absolute_difference_in_changes_between_members_as_percent_of_their_mean_size": 6.4}, "HSE06 against r²SCAN+rVV10": {"on_each_member's_sign": {"agree": 3, "disagree": 0}, "on_each_pair's_order": {"agree": 3, "disagree": 0}, "mean_difference": 0.167, "mean_absolute_difference_as_percent_of_the_mean_size": 1.3, "mean_absolute_difference_in_changes_between_members_as_percent_of_their_mean_size": 17.0}}}, {"quantity": "the polar phase's e33, in C/m²", "methods_and_checks": ["DFT, for one domain at 0 K, from structures that the learned potential PET-MAD proposed. Each functional has its own relaxations. Signs are for an axis along the polarisation, as counted from the fluorite structure. This quantity wasn't checked against measurements in HfO2 or ZrO2."], "members": [{"member": "n = 0 (Hf32O64)", "r²SCAN+rVV10": -1.4, "r²SCAN": -1.27, "PBEsol": -1.34, "LDA": -1.47, "HSE06": -1.3}, {"member": "n = 1 (Hf29Y2CeO63)", "r²SCAN+rVV10": -1.33, "r²SCAN": -1.21, "PBEsol": -1.25, "LDA": -1.38, "HSE06": -1.18}, {"member": "n = 2 (Hf26Y4Ce2O62)", "note": "In every method the polar cell lies 40 to 42% of the way from the pure phase to the tetragonal phase, so its piezoelectric constants can be far from an undistorted one's.", "r²SCAN": -0.45, "LDA": -0.64, "HSE06": -0.47}]}, {"quantity": "the polar phase's d33 with its plane clamped, in pm/V", "methods_and_checks": ["DFT, for one domain at 0 K, from structures that the learned potential PET-MAD proposed. Each functional has its own relaxations. Signs are for an axis along the polarisation, as counted from the fluorite structure. This quantity wasn't checked against measurements in HfO2 or ZrO2."], "members": [{"member": "n = 0 (Hf32O64)", "r²SCAN+rVV10": -3.42, "r²SCAN": -3.1, "PBEsol": -3.42, "LDA": -3.64, "HSE06": -3.11}, {"member": "n = 1 (Hf29Y2CeO63)", "r²SCAN+rVV10": -3.45, "r²SCAN": -3.13, "PBEsol": -3.36, "LDA": -3.57, "HSE06": -3.0}, {"member": "n = 2 (Hf26Y4Ce2O62)", "note": "In every method the polar cell lies 40 to 42% of the way from the pure phase to the tetragonal phase, so its piezoelectric constants can be far from an undistorted one's.", "r²SCAN": -1.11, "PBEsol": -1.31, "LDA": -1.58, "HSE06": -1.16}]}, {"quantity": "the tetragonal phase's mean static permittivity", "methods_and_checks": ["DFT, for one domain at 0 K, from structures that the learned potential PET-MAD proposed. Each functional has its own relaxations. Against measurements, the static permittivity of stress-free cells in r²SCAN+rVV10 had errors of −31 to +145% (8 values) in HfO2 and its alloys and −11 to +27% (6 values) in ZrO2 and its alloys."], "members": [{"member": "n = 0 (Hf32O64)", "r²SCAN+rVV10": 79.6, "r²SCAN": 122.1, "PBEsol": 85.4, "LDA": 56.2, "HSE06": 81.3}, {"member": "n = 1 (Hf29Y2CeO63)", "note": "In r²SCAN+rVV10, r²SCAN, PBEsol and HSE06 the tetragonal cell has distorted with the cell's own period, and only 32 to 67% of the Hf and Zr that could have eight bonds keep them. That can halve its permittivity. The other methods are in a less distorted form. The tetragonal phase's ions don't respond linearly to fields of ±1 MV/cm in r²SCAN+rVV10, so its linear values may hold only for much smaller ones.", "r²SCAN+rVV10": 38.1, "r²SCAN": 33.4, "PBEsol": 38.1, "LDA": 38.2, "HSE06": 27.0}, {"member": "n = 2 (Hf26Y4Ce2O62)", "note": "In every method the tetragonal cell has distorted with the cell's own period, and only 15 to 72% of the Hf and Zr that could have eight bonds keep them. That can halve its permittivity. The tetragonal phase's ions don't respond linearly to fields of ±1 MV/cm in r²SCAN+rVV10, so its linear values may hold only for much smaller ones.", "r²SCAN+rVV10": 41.3, "r²SCAN": 26.4, "PBEsol": 40.4, "LDA": 32.2, "HSE06": 25.3}], "agreement": {"margin": 0.6, "all methods": {"on_each_member's_sign": {"agree": 3, "disagree": 0}, "on_each_pair's_order": {"agree": 2, "disagree": 1}}, "r²SCAN against r²SCAN+rVV10": {"on_each_member's_sign": {"agree": 3, "disagree": 0}, "on_each_pair's_order": {"agree": 2, "disagree": 1}, "mean_difference": 7.63, "mean_absolute_difference_as_percent_of_the_mean_size": 39.1, "mean_absolute_difference_in_changes_between_members_as_percent_of_their_mean_size": 138.3}, "PBEsol against r²SCAN+rVV10": {"on_each_member's_sign": {"agree": 3, "disagree": 0}, "on_each_pair's_order": {"agree": 3, "disagree": 0}, "mean_difference": 1.63, "mean_absolute_difference_as_percent_of_the_mean_size": 4.2, "mean_absolute_difference_in_changes_between_members_as_percent_of_their_mean_size": 16.1}, "LDA against r²SCAN+rVV10": {"on_each_member's_sign": {"agree": 3, "disagree": 0}, "on_each_pair's_order": {"agree": 2, "disagree": 1}, "mean_difference": -10.8, "mean_absolute_difference_as_percent_of_the_mean_size": 20.5, "mean_absolute_difference_in_changes_between_members_as_percent_of_their_mean_size": 56.6}, "HSE06 against r²SCAN+rVV10": {"on_each_member's_sign": {"agree": 3, "disagree": 0}, "on_each_pair's_order": {"agree": 2, "disagree": 1}, "mean_difference": -8.47, "mean_absolute_difference_as_percent_of_the_mean_size": 18.1, "mean_absolute_difference_in_changes_between_members_as_percent_of_their_mean_size": 42.7}}}, {"quantity": "the monoclinic phase's mean static permittivity", "methods_and_checks": ["DFT, for one domain at 0 K, from structures that the learned potential PET-MAD proposed. Each functional has its own relaxations. Against measurements, the static permittivity of stress-free cells in r²SCAN+rVV10 had errors of −31 to +145% (8 values) in HfO2 and its alloys and −11 to +27% (6 values) in ZrO2 and its alloys."], "members": [{"member": "n = 0 (Hf32O64)", "r²SCAN+rVV10": 17.3, "r²SCAN": 17.6, "PBEsol": 18.2, "LDA": 17.5, "HSE06": 17.0}, {"member": "n = 1 (Hf29Y2CeO63)", "r²SCAN+rVV10": 17.9, "r²SCAN": 18.3, "PBEsol": 18.9, "LDA": 18.0, "HSE06": 17.6}, {"member": "n = 2 (Hf26Y4Ce2O62)", "r²SCAN+rVV10": 18.1, "r²SCAN": 18.4, "PBEsol": 18.8, "LDA": 18.0, "HSE06": 17.6}], "agreement": {"margin": 0.2, "all methods": {"on_each_member's_sign": {"agree": 3, "disagree": 0}, "on_each_pair's_order": {"agree": 2, "disagree": 0, "too_close_to_tell": 1}}, "r²SCAN against r²SCAN+rVV10": {"on_each_member's_sign": {"agree": 3, "disagree": 0}, "on_each_pair's_order": {"agree": 2, "disagree": 0, "too_close_to_tell": 1}, "mean_difference": 0.333, "mean_absolute_difference_as_percent_of_the_mean_size": 1.9, "mean_absolute_difference_in_changes_between_members_as_percent_of_their_mean_size": 12.5}, "PBEsol against r²SCAN+rVV10": {"on_each_member's_sign": {"agree": 3, "disagree": 0}, "on_each_pair's_order": {"agree": 2, "disagree": 0, "too_close_to_tell": 1}, "mean_difference": 0.867, "mean_absolute_difference_as_percent_of_the_mean_size": 4.9, "mean_absolute_difference_in_changes_between_members_as_percent_of_their_mean_size": 37.5}, "LDA against r²SCAN+rVV10": {"on_each_member's_sign": {"agree": 3, "disagree": 0}, "on_each_pair's_order": {"agree": 2, "disagree": 0, "too_close_to_tell": 1}, "mean_difference": 0.0667, "mean_absolute_difference_as_percent_of_the_mean_size": 0.8, "mean_absolute_difference_in_changes_between_members_as_percent_of_their_mean_size": 37.5}, "HSE06 against r²SCAN+rVV10": {"on_each_member's_sign": {"agree": 3, "disagree": 0}, "on_each_pair's_order": {"agree": 2, "disagree": 0, "too_close_to_tell": 1}, "mean_difference": -0.367, "mean_absolute_difference_as_percent_of_the_mean_size": 2.1, "mean_absolute_difference_in_changes_between_members_as_percent_of_their_mean_size": 25.0}}}]}